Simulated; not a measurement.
{"formula": "Na3Bi2NpTe6", "space_group": "C2/m", "property": "Mössbauer parameters", "of": {"nucleus": "237Np"}, "method": {"name": "r²SCAN+rVV10", "program": "dft", "known_error": "In our tests its isomer shifts missed 6 measured ones by 6 mm/s on average, of a range of 92."}, "notes": ["The parameters are for atoms at rest. They are calculated with harder PAW data than usual. Velocities are for the γ ray of 59.54 keV. The coupling is eQVzz, for the ground level's tabulated quadrupole moment Q of +3886 mb (Stone, IAEA, INDC(NDS)-0833, 2021).", "The isomer shift is against NpAl₂, from the density at the nucleus by a straight line that is fitted to the measured shifts of 6 sites. So few sites, of which only one is in a metal, make the known error itself unsure. The one of Np(VI) was missed by 16 mm/s when it was left out of the fit. We haven't compared this nucleus's calculated couplings with measured ones.", "Spin–orbit coupling is left out, which can move the gradients at and beside Bi, Np and Te. In our tests it moved some heavy elements' by next to nothing, and Bi's in Bi₂Se₃ by over half.", "The gradients are those of the magnetic state, whose order, uneven filling of the orbitals or slight distortion can give a site a gradient or an asymmetry that the structure's symmetry forbids.", "The remaining notes are on the crystal's structure and ground state.", "A partly filled 5f shell has several states in r²SCAN, and a calculation can end in one that is up to 0.1 eV per atom above the lowest, with another gap and another ranking of the magnetic orders.", "The ground state's moments on neptunium are the spins alone, without the orbital moments that spin–orbit coupling brings. The real moments on neptunium, and their order, may be quite different, or they may vanish.", "The ground state's band edges weren't searched for again with spin–orbit coupling, so its gap with that may be too wide. The ground state's two gaps alone don't show whether spin–orbit coupling has inverted the bands.", "With moments on an open 5f shell, the gap in r²SCAN+rVV10 was typically one to two thirds of HSE06's in our tests, both without spin–orbit coupling, which may narrow them.", "With spin–orbit coupling a gap in r²SCAN+rVV10 is usually too narrow, unless the bands are inverted, so it needn't be nearer the real one than the gap without.", "r²SCAN+rVV10 can choose the wrong magnetic order, or give one to a crystal that really has none."], "values": {"sites": {"Np": {"isomer_shift_mm_per_s": 23, "quadrupole_coupling_mm_per_s": null}}}, "structure": {"cell": {"a": 7.751, "b": 13.424, "c": 7.922, "beta": 108.99}, "sites": [["Na", "2a", 0, 0, 0], ["Na", "4g", 0, 0.3303, 0], ["Bi", "4h", 0, 0.1665, 0.5], ["Np", "2d", 0, 0.5, 0.5], ["Te", "4i", 0.245, 0, 0.7428], ["Te", "8j", 0.2479, 0.332, 0.7406]], "relaxed_in": "r²SCAN+rVV10", "starting_structure": "a calculated one from the Alexandria database"}, "ground_state": {"method": "r²SCAN+rVV10", "program": "dft", "energy_above_hull_meV_per_atom": 3, "magnetic_order": "antiferromagnetic"}, "notes_on_the_results": {"notes": ["At Np the calculation gives a quadrupole coupling eQVzz of +2.42 mm/s, from Vzz = +1.24 at 73° to its shortest bond (to Te) and η = 0.94, with Vzz in 10²¹ V/m².", "No quadrupole coupling is given as a value, since the f shell may be partly filled, and this calculation can't be relied on for which of its orbitals are filled.", "No hyperfine field is given, since at Np it usually comes mostly from the 5f electrons' orbital moment, which needs spin–orbit coupling.", "The remaining notes are on the crystal's structure and ground state.", "The spins lie 7.8 Å or more apart and hardly couple, so they would be paramagnetic at all but the lowest temperatures."]}, "run_times": {"this_property": ["r²SCAN+rVV10 single point with electric field gradients (24 atoms, 64 k-points, spin-polarised, 800 eV cutoff): 5.2 min on 32 vCPUs (Intel Xeon)."]}}